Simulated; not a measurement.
{"formula": "AuSbTeO6", "space_group": "P-31c", "property": "relaxed structure and formation energy", "method": {"name": "r²SCAN", "program": "our DFT code", "known_error": "On oxides and halides in our tests, it missed measured formation enthalpies by 0.07 eV per atom and volumes by 1% on average. Its competing phases and elements may have used any of our builds. Put on one zero, their energies agreed within 0.13 meV per atom in nine of ten, but about one magnetic run in fifty ended in another state."}, "notes": ["A learned potential took the relaxation's first steps, and DFT finished it. No distortion of lower symmetry was looked for, except any that an order of spins or orbitals brings, so the crystal may be unstable against one.", "The values with spin–orbit coupling rest on a further run, with no atom moved. All the others leave it out. In our tests on six compounds, our DFT code and VASP differed by 0.01 eV per atom on average in the coupling's effect on the formation energy.", "The hull is built from a list of measured and predicted phases of these elements, in the same method. Most of those were relaxed by a learned potential and then loosely by DFT, which in a few left the potential's cell as it was.", "In our tests the cohesive energies of 22 transition metals missed by 0.4 eV per atom on average, and a compound carries its elements' errors in proportion.", "The formation energy is relative to fcc Au, rhombohedral Sb, trigonal Te and O₂ molecules.", "Our list of phases has no other structure of this formula, so none was compared."], "caution": "Some of these results are doubtful; see the notes after them.", "structure": {"cell": {"a": 5.277, "c": 10.393}, "sites": [["Au", "2b", 0, 0, 0], ["Sb", "2c", "1/3", "2/3", 0.25], ["Te", "2d", "2/3", "1/3", 0.25], ["O", "12i", 0.0077, 0.3809, 0.6454]], "relaxed_in": "r²SCAN", "before_relaxation": {"source": "a calculated one from the Alexandria database", "space_group": "P-31c", "cell": {"a": 5.356, "c": 10.407}, "sites": [["Au", "2b", 0, 0, 0], ["Sb", "2c", "1/3", "2/3", 0.25], ["Te", "2d", "2/3", "1/3", 0.25], ["O", "12i", 0.007, 0.3775, 0.6438]]}}, "values": {"formation_energy_eV_per_atom": -0.868, "energy_above_hull_meV_per_atom": 110, "cohesive_energy_eV_per_atom": 3.68, "band_gap_eV": 0.0, "states_at_fermi_level_per_eV_per_atom": 0.12, "unenhanced_sommerfeld_coefficient_mJ_per_K2_per_mol_of_atoms": 0.27, "density_g_per_cm3": 7.19, "volume_Å3_per_atom": 13.92, "magnetic_order": "none", "formation_energy_with_spin_orbit_eV_per_atom": -0.842, "band_gap_with_spin_orbit_eV": 0.0, "states_at_fermi_level_with_spin_orbit_per_eV_per_atom": 0.17, "dimensions_of_bonding": 3, "is_polar": false, "nearest_neighbours_Å": {"Te–O": 1.95, "Sb–O": 2.01, "Au–O": 2.5}, "neighbours": {"Au": "6 O at 2.50 Å [AuO₆ octahedron]", "Sb": "6 O at 2.01 Å [SbO₆ octahedron, angles 78 to 96°]", "Te": "6 O at 1.95 Å [TeO₆ octahedron, angles 81 to 96°]", "O": "1 Te at 1.95 Å, 1 Sb at 2.01 Å (Te–O–Sb 101°) and 1 Au at 2.50 Å"}, "lowest_mixture_of_other_formulas": [{"formula": "TeO3", "space_group": "R-3c", "share_of_atoms": 0.444, "formation_energy_eV_per_atom": -0.932, "structure_is_from": "the Materials Project"}, {"formula": "Sb2O5", "space_group": "C2/c", "share_of_atoms": 0.389, "formation_energy_eV_per_atom": -1.415}, {"formula": "Au2O3", "space_group": "Fdd2", "share_of_atoms": 0.093, "formation_energy_eV_per_atom": -0.144, "structure_is_from": "the Materials Project"}, {"formula": "Au", "share_of_atoms": 0.074}], "energy_above_that_mixture_meV_per_atom": 110}, "notes_on_the_results": {"notes": ["The states at the Fermi level are averaged over about 0.1 eV. Its bands overlap so little that this average may be what gives it most of them, so they and the Sommerfeld coefficient are only rough.", "Through its 6 O, Au shares corners with 6 Sb and 6 Te. Through its 6 O, Sb shares edges with 3 Te, and corners with 6 Au. Through its 6 O, Te shares edges with 3 Sb, and corners with 6 Au.", "No lower state came from starting with parallel spins.", "It has no gap, as the valence and conduction bands overlap, by at least 0.11 eV.", "With spin–orbit coupling it has no gap, as the valence and conduction bands overlap by at least 0.08 eV. Without it there is none, as they overlap by at least 0.11 eV. The two overlaps come from different k-points, so a change in them needn't all be the coupling's.", "Its bands, in r²SCAN, touch or overlap only slightly, and that functional can close a real gap."]}, "run_times": {"relaxation_and_ground_state": ["The learned potential PET-MAD, first guess at the structure, which DFT may not use (18 atoms): 13 s on 4 vCPUs (AMD EPYC).", "Our DFT code, r²SCAN single point, 4 runs (18 atoms): from 9 s (75 k-points, light settings) to 15 s (48 k-points, spin-polarised) on 4 vCPUs (AMD EPYC), summing to 49 s.", "Our DFT code, r²SCAN relaxation, 2 runs (18 atoms): 11 s (196 k-points, 7 steps) and 16 s (500 k-points, 5 steps) on 16 vCPUs (AMD EPYC).", "Our DFT code, r²SCAN single point with band energies, 3 runs (18 atoms, 256 k-points): from 12 s (bands at 57 k-points) to 22 s (bands at 375 k-points) on 16 vCPUs (AMD EPYC), summing to 47 s.", "Our DFT code, r²SCAN single point with density of states (18 atoms, 75 k-points, 600-point k-mesh for the density of states): 11 s on 16 vCPUs (AMD EPYC).", "Our DFT code, r²SCAN+SOC single point with density of states (18 atoms, 75 k-points, 600-point k-mesh for the density of states): 1.8 min on 16 vCPUs (AMD EPYC).", "Our DFT code, r²SCAN+SOC single point with band energies (18 atoms, 75 k-points, bands at 11 k-points): 13 s on 16 vCPUs (AMD EPYC).", "Together these used 58 vCPU-minutes."]}}